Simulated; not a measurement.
{"formula": "MgTaVO6", "space_group": "P4_2nm", "property": "elastic stiffness", "method": {"name": "r²SCAN, from the stresses under small strains with the atoms relaxed, at 0 K", "program": "dft", "known_error": "In our tests of r²SCAN on semiconductors and insulators without moments, the bulk modulus was typically 6% from the measured one (167 crystals), and the shear modulus 4%, mostly too high (57)."}, "notes": ["The values leave out spin–orbit coupling.", "The remaining notes are on the crystal's structure and ground state.", "The gap in r²SCAN is typically 20 to 30% too narrow, by our tests."], "caution": "Some of these results are doubtful; see the notes after them.", "values": {"bulk_modulus_GPa": null, "shear_modulus_GPa": null, "young_modulus_GPa": null, "poisson_ratio": null, "elastically_stable": null, "elastic_constants_GPa": null, "density_g_per_cm3": 6.11}, "structure": {"cell": {"a": 4.637, "c": 8.896}, "sites": [["Mg", "2a", 0, 0, 0], ["Ta", "2a", 0, 0, 0.3328], ["V", "2a", 0, 0, 0.6686], ["O", "4c", 0.1866, 0.1866, 0.513], ["O", "4c", 0.1978, 0.1978, 0.8217], ["O", "4c", 0.2109, 0.2109, 0.1792]], "relaxed_in": "r²SCAN", "starting_structure": "a calculated one from the Alexandria database"}, "ground_state": {"method": "r²SCAN", "program": "dft", "energy_above_hull_meV_per_atom": 96, "magnetic_order": "none"}, "notes_on_the_results": {"notes": ["A strain of about 1% moves atoms by up to 0.27 Å, and that cell ends about 21 meV per atom below the relaxed crystal. So the crystal is unstable, or only a small barrier keeps it from a lower structure, and there are no reliable elastic constants. Atoms of the site V move furthest, one of them roughly along b, under the strain ε₂ = +1%, ε₅ = −1.5% (x along a and y in the plane of a and b).", "A linear fit to the stresses all the same gives, in GPa, C₁₁ = 213, C₁₂ = 143, C₁₃ = 121, C₃₃ = 415, C₄₄ = 54.4, C₆₆ = 197 (atoms relaxed under strains of about 1%, x along a and y in the plane of a and b). Hill's mean of those gives a bulk modulus of 174 GPa and a shear modulus of 77.1 GPa. These numbers may be far off, and don't count as results.", "That fit includes the lower structure's stress, so its numbers aren't this crystal's."]}, "run_times": {"this_property": ["r²SCAN relaxation in a fixed cell for the elastic constants, 4 runs (18 atoms, 100 k-points): from 17 s (7 steps) to 35 s (10 steps) on 16 vCPUs (AMD EPYC), summing to 1.7 min."]}}